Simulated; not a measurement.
{"formula": "ZnS", "space_group": "R3m", "property": "point defect", "of": {"defect": "O on S's site", "site": ["S", "3a", 0, 0, 0.5834]}, "method": {"name": "HSE06 supercell at one k-point, with the atoms held where r²SCAN left them after a search in PBEsol, and corrected for its size", "program": "VASP 6.6.1, with our DFT code for the band gap and the permittivities, and pydefect 0.10.1 for the correction", "known_error": "This sort of defect wasn't checked systematically, but donors' levels deeper than 0.1 eV were 0.3 eV from measured ones on average, and anion vacancies' 0.5 eV."}, "notes": ["An electron that might trap itself beside it wasn't sought. Only the nearest neighbours are listed, so longer bonds may be left out.", "The remaining notes are on the crystal's structure and ground state.", "The gap in r²SCAN is typically 20 to 30% too narrow, by our tests."], "caution": "Some of these results are doubtful; see the notes after them.", "values": {"host_band_gap_eV": 3.42, "stable_charges": [0], "transition_levels": []}, "structure": {"cell": {"a": 3.807, "c": 46.802}, "sites": [["Zn", "3a", 0, 0, 0], ["Zn", "3a", 0, 0, 0.1334], ["Zn", "3a", 0, 0, 0.2667], ["Zn", "3a", 0, 0, 0.4001], ["Zn", "3a", 0, 0, 0.5335], ["S", "3a", 0, 0, 0.0499], ["S", "3a", 0, 0, 0.1833], ["S", "3a", 0, 0, 0.3166], ["S", "3a", 0, 0, 0.45], ["S", "3a", 0, 0, 0.5834]], "relaxed_in": "r²SCAN", "starting_structure": "a measured one from the Crystallography Open Database"}, "ground_state": {"method": "r²SCAN", "program": "our DFT code", "energy_above_hull_meV_per_atom": 0, "magnetic_order": "none"}, "notes_on_the_results": {"notes": ["Charges from +2 to −2 were calculated, in a supercell of 70 atoms whose images lie 10.1 Å apart. There, at one k-point, VASP relaxed 19 defect structures with PBEsol, and then, with r²SCAN, the best at each charge that the defect held. A relaxation stops, often at its first step in the second functional, once it is predicted to gain under 4 meV more in the first or 8 meV in the second, and that gain is counted. One that runs out of steps may have up to 50 meV left. The size correction (after Kumagai and Oba) uses a static permittivity of 8.3 to 8.7 by axis. Of three sites it is on the one that is lowest at a charge of 0, by 0.01 and 0.02 eV in PBEsol. Its other charges were started only there, and on another site its levels may differ. Of the five sites that S has, only three were calculated.", "VASP then ran HSE06 on three of the defect's structures and on the perfect cell, with the atoms held. Those are the states that were stable in r²SCAN or might become so, and the hybrid hasn't tested any other charge. The valence-band top is the perfect cell's highest level, moved by r²SCAN's step from its k-point to the true top, and the gap of 3.4 eV is HSE06's by our DFT code.", "The defect is neutral at every Fermi level, with no level found in the gap. No positive state was found to be stable in the gap. No negative state was found to be stable in the gap (though the crossing (0/−1) lies only 0.35 eV inside the conduction band).", "Counting from the valence-band top, the study from r²SCAN's energies, in the same gap, has no level in the gap.", "At a charge of 0, it has 4 Zn at 2.06 Å, where S had 4 Zn at 2.33 Å.", "HSE06 often makes so wide a gap too narrow, by a few tenths of an eV or, in the widest, by over 2 eV, so levels may lie further from one edge or both than is given, and one just inside the true gap may be missed.", "Another form of this crystal is 2 meV per atom lower, so this one may be unstable to a distortion that this supercell can't hold."]}, "run_times": {"this_property": ["Our DFT code, r²SCAN single point (10 atoms, 64 k-points): 6 s on 4 vCPUs (Intel Xeon).", "Our DFT code, HSE06 single point (10 atoms, 64 k-points): 31 s on 16 vCPUs (Intel Xeon).", "Our DFT code, r²SCAN single point with band energies (10 atoms, 121 k-points, bands at 4 k-points): 17 s on 4 vCPUs (Intel Xeon).", "Our DFT code, r²SCAN DFPT Γ-point phonons, permittivity and Born charges with their ground state (10 atoms, 100 k-points, 240-point k-mesh for the field's response in a reduced basis): 8.2 min on 16 vCPUs (Intel Xeon).", "pydefect, finite-size charge corrections, 19 runs: 2 to 3 s each on 4 vCPUs (AMD EPYC), summing to 40 s.", "Its runs, timed or not, include those on the perfect crystal, and the semilocal search for the defect's structures."]}}